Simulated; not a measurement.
{"formula": "BiCd(BF4)F6", "space_group": "P2_1/c", "property": "refractive index and optical absorption", "method": {"name": "r²SCAN by independent particles, moved to HSE06's gap, without excitons, local fields, phonons or spin–orbit coupling", "program": "dft", "known_error": "In our tests on 54 crystals with direct gaps over 1.2 eV, it missed the refractive index measured below the gap by 3% on average, while Abbe numbers were about a quarter too high, and absorption near the edge was often only half the measured."}, "notes": ["If p, d or f levels of Bi form a band edge, spin–orbit coupling mixes them, which can brighten a weak or forbidden transition, though not one that parity forbids, and can shrink the spread between polarisations.", "The onsets rest on HSE06's gap, which is too narrow in such halides, and leave out excitons, which lower a real edge and so take back part of that error. In our tests on five, that gap lay from 1.5 eV under the measured edge of absorption to 0.3 above it.", "The remaining notes are on the crystal's structure and ground state.", "The gap of a halide in r²SCAN is typically 25 to 35% too narrow, by our tests."], "structure": {"cell": {"a": 8.334, "b": 9.422, "c": 8.983, "beta": 92.9}, "sites": [["Bi", "4e", 0.1661, 0.0652, 0.2692], ["Cd", "4e", 0.3251, 0.0239, 0.7113], ["B", "4e", 0.4383, 0.7277, 0.4962], ["F", "4e", 0.0767, 0.5734, 0.2447], ["F", "4e", 0.1776, 0.0771, 0.0506], ["F", "4e", 0.1595, 0.6434, 0.7669], ["F", "4e", 0.1573, 0.0735, 0.4936], ["F", "4e", 0.179, 0.22, 0.7753], ["F", "4e", 0.3343, 0.6708, 0.0528], ["F", "4e", 0.3502, 0.6387, 0.398], ["F", "4e", 0.4092, 0.0574, 0.3029], ["F", "4e", 0.4409, 0.204, 0.5805], ["F", "4e", 0.4917, 0.1465, 0.8879]], "relaxed_in": "r²SCAN", "starting_structure": "a calculated one from the Materials Project"}, "values": {"refractive_index_at_long_wavelengths": 1.52, "electronic_permittivity": 2.31, "refractive_index_at_589_nm": 1.54, "refractive_index_at_589_nm_by_polarisation": {"at 9° from a": 1.53, "nearly perpendicular to the ab plane": 1.54, "along b": 1.55}, "birefringence_at_long_wavelengths": 0.017, "birefringence_at_589_nm": 0.018, "abbe_number": 42, "onset_of_direct_absorption_at_1_per_μm_eV": 5.02, "onset_above_band_gap_eV": 0.34, "onset_of_direct_absorption_at_10_per_μm_eV": 5.42, "direct_absorption_at_589_nm_per_μm": 0, "efficiency_of_an_ideal_solar_cell_0.5_μm_thick_by_direct_absorption_percent": 0.0}, "ground_state": {"method": "r²SCAN", "program": "dft", "energy_above_hull_meV_per_atom": 0, "magnetic_order": "none"}, "notes_on_the_results": {"notes": ["Every transition is moved up by 1.44 eV, which makes the least direct gap 4.68 eV, as in HSE06. That is also its band gap.", "The transition across r²SCAN's least direct gap, at Γ, is forbidden or nearly so: its Kane energy 2|p|²/m is under 0.01 eV. No transition at that point up to 3.0 eV higher has a mean Kane energy of 1 eV.", "Direct absorption that is under 1 per μm, but can still matter in a thick piece, begins at the least direct gap of 4.68 eV.", "Some polarisation reaches 1 per μm at 4.94 eV, and at 5.18 eV all of them do, a spread of 0.24 eV. The first polarisation lies at 33° from a and the last at 24° from c, 84° apart.", "Up to 12 eV, the mean ε₂, smoothed by 0.1 eV, has peaks of 1.6 at 6.0 eV, 2.8 at 8.4 eV and 0.91 at 9.6 eV."]}, "run_times": {"this_property": ["HSE06 single point with band energies (52 atoms, 8 k-points, bands at 4 k-points): 39 s on 32 vCPUs (Intel Xeon).", "r²SCAN single point with independent-particle optics (52 atoms, 36 k-points, 368 bands, k·p interpolation between the k-points): 89 s on 16 vCPUs (AMD EPYC).", "r²SCAN single point with independent-particle optics (52 atoms, 36 k-points, 1 k-point for the optics, 80 empty bands): 48 s on 16 vCPUs (AMD EPYC).", "Together these used 57 vCPU-minutes."]}}